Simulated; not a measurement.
{"formula": "RuRhPt6", "space_group": "P4/mmm", "property": "Bader charges", "method": {"name": "r²SCAN, with Bader's analysis of the density", "program": "our DFT code", "known_error": "In our tests on over 100 crystals, our DFT code's and VASP's mean charges of an element differed by 0.01 e in the median, and by about 0.3 e at most, in perchlorates, where our DFT code's match a calculation with all the electrons."}, "notes": ["Sites are numbered by element in the order of the structure's list, and are given only where an element's atoms differ by 0.05 e or more.", "A Bader charge is not an oxidation state: in a salt it's usually smaller, and in an alloy it also counts how the atoms share the space.", "Our own script averages the atoms' charges, and gives any maximum of the density on a bond between two like atoms of a non-metal or metalloid to those atoms.", "Electrons between the atoms, as in an electride, count as an atom's unless the density has a maximum there.", "The values leave out spin–orbit coupling.", "The remaining notes are on the crystal's structure and ground state.", "The magnetic orders were compared without spin–orbit coupling, which is strong on Ru, and can change which is lowest.", "r²SCAN can give a metal moments that are too large, or that the real one lacks, and can choose the wrong order."], "values": {"mean_charges_e": {"Ru": 0.58, "Rh": 0.24, "Pt": -0.14}, "charges_of_unlike_sites_e": {"Pt1": -0.16, "Pt2": -0.11, "Pt3": -0.14}, "mean_basin_volumes_Å3": {"Ru": 13.1, "Rh": 13.6, "Pt": 15.5}}, "structure": {"cell": {"a": 3.916, "c": 7.804}, "sites": [["Ru", "1a", 0, 0, 0], ["Rh", "1b", 0, 0, 0.5], ["Pt", "1c", 0.5, 0.5, 0], ["Pt", "1d", 0.5, 0.5, 0.5], ["Pt", "4i", 0, 0.5, 0.2482]], "relaxed_in": "r²SCAN", "starting_structure": "a calculated one from the Alexandria database"}, "ground_state": {"method": "r²SCAN", "program": "our DFT code", "energy_above_hull_meV_per_atom": 25, "magnetic_order": "antiferromagnetic"}, "run_times": {"this_property": ["Our DFT code, r²SCAN single point with Bader charges (16 atoms, 400 k-points, spin-polarised): 59 s on 16 vCPUs (AMD EPYC)."]}}